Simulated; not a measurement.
{"formula": "Ca4SiN4", "space_group": "P-1", "property": "Bader charges", "method": {"name": "r²SCAN, with Bader's analysis of the density", "program": "our DFT code", "known_error": "In our tests on over 100 crystals, our DFT code's and VASP's mean charges of an element differed by 0.01 e in the median, and by about 0.3 e at most, in perchlorates, where our DFT code's match a calculation with all the electrons."}, "notes": ["A Bader charge is not an oxidation state: in a salt it's usually smaller, and in an alloy it also counts how the atoms share the space.", "Our own script averages the atoms' charges, and gives any maximum of the density on a bond between two like atoms of a non-metal or metalloid to those atoms.", "The remaining notes are on the crystal's structure and ground state.", "The gap in r²SCAN is typically 20 to 30% too narrow, by our tests."], "structure": {"cell": {"a": 5.852, "b": 6.066, "c": 8.232, "alpha": 73.91, "beta": 82.59, "gamma": 68.07}, "sites": [["Ca", "2i", 0.2181, 0.4426, 0.3502], ["Ca", "2i", 0.2301, 0.9552, 0.1208], ["Ca", "2i", 0.2706, 0.7888, 0.5423], ["Ca", "2i", 0.2738, 0.4941, 0.9393], ["Si", "2i", 0.2627, 0.1552, 0.7448], ["N", "2i", 0.0312, 0.2851, 0.893], ["N", "2i", 0.08, 0.1835, 0.5802], ["N", "2i", 0.447, 0.3426, 0.6844], ["N", "2i", 0.4513, 0.8418, 0.8366]], "relaxed_in": "r²SCAN", "starting_structure": "a calculated one from the Open Quantum Materials Database"}, "values": {"mean_charges_e": {"Ca": 1.43, "Si": 3.05, "N": -2.19}, "mean_basin_volumes_Å3": {"Ca": 12.9, "Si": 3.7, "N": 18.8}}, "ground_state": {"method": "r²SCAN", "program": "our DFT code", "energy_above_hull_meV_per_atom": 20, "magnetic_order": "none"}, "notes_on_the_results": {"notes": ["The remaining notes are on the crystal's structure and ground state.", "The crystal lies 20 meV per atom above another structure of this formula, a measured one (COD 4334785) in space group P2_1/c."]}, "run_times": {"this_property": ["Our DFT code, r²SCAN single point with Bader charges (18 atoms, 168 k-points): 17 s on 16 vCPUs (AMD EPYC)."]}}